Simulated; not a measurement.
{"formula": "Mg8RhSn2", "space_group": "Immm", "property": "Bader charges", "method": {"name": "r²SCAN, with Bader's analysis of the density", "program": "our DFT code", "known_error": "In our tests on over 100 crystals, our DFT code's and VASP's mean charges of an element differed by 0.01 e in the median, and by about 0.3 e at most, in perchlorates, where our DFT code's match a calculation with all the electrons."}, "notes": ["Sites are numbered by element in the order of the structure's list, and are given only where an element's atoms differ by 0.05 e or more.", "A Bader charge is not an oxidation state: in a salt it's usually smaller, and in an alloy it also counts how the atoms share the space.", "Our own script averages the atoms' charges, and gives any maximum of the density on a bond between two like atoms of a non-metal or metalloid to those atoms.", "Electrons between the atoms, as in an electride, count as an atom's unless the density has a maximum there.", "The values leave out spin–orbit coupling."], "structure": {"cell": {"a": 4.756, "b": 6.833, "c": 14.373}, "sites": [["Mg", "4g", 0, 0.2279, 0], ["Mg", "4i", 0, 0, 0.1762], ["Mg", "8l", 0, 0.2434, 0.3674], ["Rh", "2b", 0, 0.5, 0.5], ["Sn", "4j", 0.5, 0, 0.3205]], "relaxed_in": "r²SCAN", "starting_structure": "a calculated one from the Alexandria database"}, "values": {"mean_charges_e": {"Mg": 1.44, "Rh": -5.5, "Sn": -3.0}, "charges_of_unlike_sites_e": {"Mg1": 1.46, "Mg2": 1.41, "Mg3": 1.44}, "mean_basin_volumes_Å3": {"Mg": 7.9, "Rh": 62.2, "Sn": 54.0}}, "ground_state": {"method": "r²SCAN", "program": "our DFT code", "energy_above_hull_meV_per_atom": 54, "magnetic_order": "none"}, "notes_on_the_results": {"notes": ["The remaining notes are on the crystal's structure and ground state.", "The crystal's relaxation began in space group C2/m with 11 atoms in the primitive cell, and ended within 0.03 Å of the higher symmetry of space group Immm."]}, "run_times": {"this_property": ["Our DFT code, r²SCAN single point with Bader charges (11 atoms, 384 k-points): 14 s on 16 vCPUs (AMD EPYC)."]}}